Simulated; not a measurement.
{"property": "energy of a planar fault in a random alloy", "host": "Cu", "host_structure": "fcc", "alloy": "Cu(1−x)Ga(x) at x = 0.167", "fault": "intrinsic stacking fault on (1 1 1)", "series": ["The intrinsic stacking fault on (1 1 1) in fcc Cu(1−x)Ga(x)"], "definition": "The energy is the excess over the same cell before it slips, for each unit of area. It's the mean over six planes, each slipped in turn, with no atoms changing places, and so with no segregation. The alloy is taken as random, in the host's structure, and needn't be stable so. A negative energy means that the faulted alloy lies below the perfect one.", "method": "r²SCAN, with plane waves and PAW, in a leaning periodic cell of 72 atoms with no vacuum, and one fault in its 13 Å. The cell is a special quasirandom one of our own making, with as many guests in each plane, annealed so that their pairs, and the changes in those on slipping, are near a random alloy's. Its volume and atoms were relaxed. After each slip the atoms and the cell's height relaxed again. The plane waves faded out smoothly about a cutoff of 450 eV, with Gaussian smearing of 0.2 eV, and energies are taken to zero width. It was relaxed on 3×3×2 k-points, and its energy is on 6×6×4. The DFT code's search for lower electronic states ran on each final structure, on the coarser mesh, and included magnetic ones. PBEsol and RPBE repeated every slip as single points on r²SCAN's structures, at 360 and 360 eV. The structures were scaled by 0.997 for PBEsol and 1.027 for RPBE, which brings the pure host to that functional's own volume. There is no spin–orbit coupling, and no vibration or temperature. r²SCAN took 3 such cells, from different seeds, and the energy is their mean. The other methods took the first alone, and add r²SCAN's change from that to the mean. The details below are the first's.", "known_errors": "The changes from the pure host missed their check against six measured alloys, of Cu, Ag, Ni and Ge. All fell, as measured, but five fell too far, and the median error was 91% (19 mJ/m²). In Cu that can take the energy below zero, where the measured ones stay positive. The one semiconductor was GeSi, whose measured change is within its own error. Real alloys needn't be random. Denser k-meshes moved three metallic alloys' energies by about 2 mJ/m² or less, which is up to a third of a small one. Six pure metals in this short cell were within 3 mJ/m² of their own records, which is 16% for Ag. Dilute cells from different seeds can be alike, and then understate the error. ", "fault_energy_mJ_per_m2": {"r2SCAN": -14.2, "PBEsol": -18.6, "RPBE": -6.2}, "agreement": "The methods agree on the sign. They span 12.4, or 95% of their mean size.", "by_cell_r2SCAN_mJ_per_m2": [-11.6, -20.7, -10.4], "by_slip_mJ_per_m2": {"r2SCAN": [-15.1, 20.7, -48.7, -13.6, 33.4, -46.2], "PBEsol": [-19.6, 15.0, -52.1, -18.3, 28.3, -48.7], "RPBE": [-5.9, 20.4, -32.2, -6.0, 31.8, -29.5]}, "standard_deviation_of_single_slips_r2SCAN_mJ_per_m2": 33.7, "at_the_fault_r2SCAN": {"on_the_coarser_mesh_mJ_per_m2": -19.7, "expansion_along_the_normal_ang": 0.0, "bonds_across_a_plane": {"Cu–Cu": {"count": 25.0, "mean_ang": 2.567}, "Cu–Ga": {"count": 10.0, "mean_ang": 2.569}, "Ga–Ga": {"count": 1.0, "mean_ang": 2.69}}}, "before_the_slip_r2SCAN": {"a_ang": 3.632, "a_over_the_host's": 1.0158, "bonds_in_the_cell": {"Cu–Cu": {"count": 300.0, "mean_ang": 2.563}, "Cu–Ga": {"count": 120.0, "mean_ang": 2.568}, "Ga–Ga": {"count": 12.0, "mean_ang": 2.724}}, "mean_bader_charges_e": {"Cu": -0.04, "Ga": 0.2}, "cell_ang": [[7.705, -4.448, 0.0], [0.0, 8.897, 0.0], [0.0, 0.0, 12.582]], "atoms_ang": ["Cu 1.302 0.740 1.058", "Cu 2.594 2.949 1.017", "Cu 3.816 0.765 1.031", "Cu 5.114 2.953 1.074", "Cu 6.407 0.711 1.090", "Cu 0.030 7.366 1.084", "Cu 1.314 5.169 1.047", "Cu 2.543 -1.482 1.069", "Cu 3.869 5.178 1.038", "Ga 5.038 -1.454 0.953", "Ga 6.472 -3.774 1.053", "Cu 0.006 2.961 1.054", "Cu 2.596 1.459 3.149", "Cu 3.893 3.727 3.149", "Cu 5.119 1.520 3.133", "Cu 6.439 3.716 3.149", "Cu 0.012 5.935 3.140", "Cu 1.297 -0.740 3.152", "Cu 2.578 5.954 3.139", "Cu 3.821 -0.726 3.142", "Cu 5.137 -2.968 3.145", "Ga 6.352 -0.745 3.169", "Cu 0.030 1.472 3.172", "Ga 1.409 3.670 3.090", "Cu 0.011 0.033 5.238", "Cu 1.317 2.216 5.261", "Cu 2.549 0.011 5.222", "Cu 3.835 2.244 5.244", "Cu 5.100 0.039 5.227", "Ga 6.370 2.332 5.256", "Ga 0.073 4.492 5.306", "Cu 1.294 6.710 5.248", "Cu 2.607 4.482 5.242", "Cu 3.832 -2.206 5.212", "Cu 5.123 4.511 5.233", "Cu 6.429 -2.203 5.245", "Cu 1.297 0.709 7.333", "Cu 2.603 2.976 7.345", "Cu 3.794 0.746 7.297", "Cu 5.118 2.989 7.338", "Cu 6.407 0.729 7.331", "Cu 0.008 7.419 7.343", "Cu 1.297 5.200 7.390", "Cu 2.522 -1.493 7.324", "Cu 3.833 5.182 7.327", "Ga 5.043 -1.493 7.317", "Cu 6.416 -3.680 7.304", "Ga 0.089 2.901 7.441", "Cu 2.540 1.480 9.442", "Cu 3.829 3.725 9.430", "Ga 5.046 1.425 9.369", "Ga 6.442 3.811 9.377", "Cu -0.037 5.938 9.451", "Cu 1.305 -0.748 9.415", "Cu 2.557 5.910 9.419", "Cu 3.812 -0.770 9.425", "Cu 5.118 -2.951 9.447", "Cu 6.430 -0.764 9.437", "Cu 0.035 1.480 9.506", "Cu 1.297 3.714 9.484", "Cu 0.026 -0.028 11.540", "Cu 1.292 2.221 11.551", "Cu 2.555 0.011 11.529", "Cu 3.820 2.212 11.526", "Cu 5.127 -0.021 11.490", "Ga 6.368 2.173 11.643", "Cu 0.020 4.422 11.551", "Ga 1.374 6.644 11.534", "Cu 2.601 4.414 11.542", "Cu 3.863 -2.248 11.477", "Cu 5.137 4.432 11.519", "Cu 6.438 -2.229 11.533"]}, "run_times": ["r²SCAN relaxation of the perfect crystal, in the DFT code (1 atoms): 12 s on 8 vCPUs (AMD EPYC).", "r²SCAN relaxation and single point of the perfect alloy, in the DFT code, 3 runs (72 atoms): 573 to 599 s each on 16 vCPUs (AMD EPYC).", "r²SCAN relaxation and single point of the alloy, slipped on one plane, in the DFT code, 18 runs (72 atoms): 416 to 710 s each on 16 vCPUs (AMD EPYC).", "PBEsol search for the perfect crystal's volume, in the DFT code (1 atoms): 4 s on 8 vCPUs (AMD EPYC).", "PBEsol single points on r²SCAN's structures, in the DFT code, 7 runs (72 atoms): 186 to 214 s each on 16 vCPUs (AMD EPYC).", "RPBE search for the perfect crystal's volume, in the DFT code (1 atoms): 6 s on 8 vCPUs (AMD EPYC).", "RPBE single points on r²SCAN's structures, in the DFT code, 7 runs (72 atoms): 165 to 215 s each on 16 vCPUs (AMD EPYC)."]}